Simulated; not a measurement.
{"material": "amorphous Sc₂O₃ on InGaAs₂", "family": "amorphous insulators on silicon, germanium and other cubic channels", "design": {"channel": "InGaAs2", "host": "Sc", "guest": null, "share": 0.5, "nitrogen": 0}, "what": "one periodic stack of amorphous Sc₂O₃ and InGaAs₂(001), with two interfaces", "formula": "Ga24In24Sc58As40O99", "method": "A stack is periodic, with two abrupt interfaces on InGaAs₂(001), and has no native oxide, interlayer, hydrogen or fixed charge. Both of the channel's faces end in Ga and In. The insulator has just enough extra anions to take the electrons of the faces' cut bonds. The channel is an unstrained, ordered cell of eight atoms, and not a random alloy. The insulator was melted and quenched between the faces by the learned potential PET-MAD, with every mass set to 25 u, under restraints that keep the channel whole, its back bonds free of anions, the anions apart and the film unpolarised. Then r²SCAN relaxed it for up to about eight steps at one k-point, with the channel's inner planes held, and lined up the two sides by the potentials at their atoms. The insulator's edges are medians over 6 cells of the glass alone, which PET-MAD quenched and r²SCAN relaxed. They are from PBE0 with 1/ε∞ of exact exchange, in one snapshot of PET-MAD's zero-point and 300 K vibrations. The channel's edges are HSE06's at r²SCAN's lattice, with the valence edge raised as spin–orbit coupling raises r²SCAN's. The code is our DFT code, but for the channel's lattice and spin–orbit shift and the glass's ε∞, which are VASP's.", "check_against_measurements": {"summary": "This method failed its check, against internal photoemission from one group on 12 channels and photoemission from seven groups on silicon. Between channels, a change in the insulator's conduction edge over the channel's valence edge was 0.68 eV off (root mean square), where 0.5 was allowed and predicting no change gives 0.70. A change of insulator was 0.69 eV off for electrons, against 0.64, and 0.87 for holes, against 0.92. Without silica, both were about twice as far off as predicting no change. Against internal photoemission, the conduction edges of insulators other than silica lay 0.5 eV too low on silicon, on average, and 0.5 eV too high on germanium. Barriers for holes were 0.7 eV too high on average, and Al₂O₃'s and HfO₂'s on silicon 0.9 to 2.3 eV too high. Nine of the alloy channels weren't compared, SiGe among them. The channel's gap, which the barrier for electrons subtracts, is unchecked, as are the density, the permittivity and the bonds.", "properties": {}}, "caveats": ["The potential feels no long-range field, and it sets where the ions near the interface end up, and so the interface's dipole. Melting eight pairs again in r²SCAN moved their mean barriers by up to 0.7 eV, and the standard errors leave that out.", "A stack has a gap if r²SCAN gives it over 0.3 eV at its one k-point. The others are averaged in, and the mean is unsound if they are the majority.", "By our own rule, a cell is partly crystallised if its cations' strongest Bragg peak is over half a perfect crystal's. Glassy ones have 0.15 to 0.4 of it, and some lie between.", "The hybrid's gaps of these glasses can miss those of real films by about 2 eV either way. Silica's is 9.9 eV against a measured 8.9 (Afanas'ev and Stesmans, 2000)."], "this_stack": {"electron_barrier_ev": 2.598, "hole_barrier_ev": 2.659, "r2scan_gap_at_one_k_point_ev": 1.49}, "mean_of_all_stacks": {"electron_barrier_ev": 2.674, "hole_barrier_ev": 2.582, "percent_with_a_gap": 100.0}, "partly_crystallised": false, "strongest_bragg_peak_of_the_cations": 0.276, "mean_atom_of_the_channel_faces": {"bonds_to_insulator_anions": 2.125, "bonds_to_insulator_cations": 0.25, "bonds_along_the_face": 0.0, "share_with_under_four_bonds": 0.062}, "largest_force_left_ev_angstrom": 0.073, "quench_ps": 13.8, "structure_from_learned_potential": {"lattice_angstrom": [[11.782, 0.0, 0.0], [0.0, 11.782, 0.0], [0.0, 0.0, 32.284]], "sites_fractional": [["Ga", 0.9587, 0.9823, 0.4447], ["In", 0.2817, 0.2826, 0.446], ["Ga", 0.0247, 0.5276, 0.4568], ["In", 0.2267, 0.7554, 0.4557], ["Ga", 0.5297, 0.0127, 0.4607], ["In", 0.7436, 0.2499, 0.469], ["Ga", 0.484, 0.5027, 0.46], ["In", 0.7754, 0.751, 0.4614], ["As", 0.111, 0.3802, 0.4099], ["As", 0.3994, 0.1228, 0.4126], ["As", 0.1025, 0.8747, 0.4057], ["As", 0.3847, 0.6408, 0.4141], ["As", 0.6132, 0.3757, 0.4167], ["As", 0.8713, 0.1424, 0.4095], ["As", 0.6187, 0.8652, 0.4162], ["As", 0.8891, 0.6254, 0.4103], ["Ga", 0.9993, 0.2524, 0.3642], ["In", 0.2524, 0.0028, 0.366], ["Ga", 0.9976, 0.7467, 0.3618], ["In", 0.2545, 0.5077, 0.3666], ["Ga", 0.5072, 0.2528, 0.3658], ["In", 0.7458, 0.9985, 0.3665], ["Ga", 0.5, 0.7527, 0.3662], ["In", 0.7466, 0.4958, 0.3672], ["As", 0.1151, 0.125, 0.3193], ["As", 0.385, 0.375, 0.3193], ["As", 0.1151, 0.625, 0.3193], ["As", 0.385, 0.875, 0.3193], ["As", 0.6151, 0.125, 0.3193], ["As", 0.885, 0.375, 0.3193], ["As", 0.6151, 0.625, 0.3193], ["As", 0.885, 0.875, 0.3193], ["Ga", 0.0, 0.0, 0.2737], ["In", 0.25, 0.25, 0.2737], ["Ga", 0.0, 0.5, 0.2737], ["In", 0.25, 0.75, 0.2737], ["Ga", 0.5, 0.0, 0.2737], ["In", 0.75, 0.25, 0.2737], ["Ga", 0.5, 0.5, 0.2737], ["In", 0.75, 0.75, 0.2737], ["As", 0.1151, 0.375, 0.2281], ["As", 0.385, 0.125, 0.2281], ["As", 0.1151, 0.875, 0.2281], ["As", 0.385, 0.625, 0.2281], ["As", 0.6151, 0.375, 0.2281], ["As", 0.885, 0.125, 0.2281], ["As", 0.6151, 0.875, 0.2281], ["As", 0.885, 0.625, 0.2281], ["Ga", 0.0, 0.25, 0.1825], ["In", 0.25, 0.0, 0.1825], ["Ga", 0.0, 0.75, 0.1825], ["In", 0.25, 0.5, 0.1825], ["Ga", 0.5, 0.25, 0.1825], ["In", 0.75, 0.0, 0.1825], ["Ga", 0.5, 0.75, 0.1825], ["In", 0.75, 0.5, 0.1825], ["As", 0.1151, 0.125, 0.1369], ["As", 0.385, 0.375, 0.1369], ["As", 0.1151, 0.625, 0.1369], ["As", 0.385, 0.875, 0.1369], ["As", 0.6151, 0.125, 0.1369], ["As", 0.885, 0.375, 0.1369], ["As", 0.6151, 0.625, 0.1369], ["As", 0.885, 0.875, 0.1369], ["Ga", 0.005, 0.0005, 0.0913], ["In", 0.2474, 0.252, 0.0884], ["Ga", 0.999, 0.4971, 0.0918], ["In", 0.2521, 0.7488, 0.0913], ["Ga", 0.5034, 0.0003, 0.0915], ["In", 0.7531, 0.2455, 0.0892], ["Ga", 0.4981, 0.4994, 0.0911], ["In", 0.7482, 0.7505, 0.0899], ["As", 0.1046, 0.3745, 0.0406], ["As", 0.3866, 0.1193, 0.0437], ["As", 0.1207, 0.8761, 0.0449], ["As", 0.3893, 0.6259, 0.0426], ["As", 0.6139, 0.378, 0.0452], ["As", 0.8933, 0.1209, 0.0446], ["As", 0.618, 0.8816, 0.0454], ["As", 0.8827, 0.6166, 0.0467], ["Ga", 0.9667, 0.2651, 0.9941], ["In", 0.2869, 0.9631, 0.9994], ["Ga", 0.9976, 0.7482, 0.0049], ["In", 0.2099, 0.544, 0.0056], ["Ga", 0.5347, 0.219, 0.0049], ["In", 0.7776, 0.9787, 0.9987], ["Ga", 0.5114, 0.7554, 0.9986], ["In", 0.7442, 0.5, 0.9976], ["O", 0.8428, 0.4091, 0.6014], ["Sc", 0.6936, 0.4371, 0.6359], ["Sc", 0.58, 0.4051, 0.5475], ["O", 0.77, 0.6746, 0.5207], ["Sc", 0.4719, 0.0477, 0.8432], ["O", 0.126, 0.082, 0.5602], ["O", 0.6481, 0.0975, 0.4877], ["Sc", 0.5153, 0.79, 0.8651], ["O", 0.9008, 0.9469, 0.5669], ["Sc", 0.6435, 0.809, 0.6379], ["O", 0.3974, 0.9201, 0.8734], ["O", 0.663, 0.768, 0.8972], ["O", 0.0414, 0.1466, 0.7926], ["Sc", 0.6487, 0.5804, 0.8824], ["Sc", 0.9781, 0.82, 0.8667], ["O", 0.2023, 0.9036, 0.7904], ["Sc", 0.5952, 0.6713, 0.5554], ["O", 0.1564, 0.1873, 0.8736], ["O", 0.6593, 0.4789, 0.7467], ["Sc", 0.2776, 0.1054, 0.5889], ["O", 0.6151, 0.3057, 0.6046], ["O", 0.9297, 0.4942, 0.77], ["Sc", 0.8782, 0.1177, 0.7809], ["Sc", 0.3399, 0.6056, 0.5819], ["O", 0.3585, 0.4205, 0.4755], ["Sc", 0.6962, 0.216, 0.8398], ["O", 0.0137, 0.6944, 0.8223], ["Sc", 0.9177, 0.8813, 0.7044], ["Sc", 0.0869, 0.6201, 0.5411], ["O", 0.6034, 0.0852, 0.8847], ["Sc", 0.1639, 0.0631, 0.8236], ["O", 0.1043, 0.8731, 0.6959], ["O", 0.2185, 0.9764, 0.9407], ["Sc", 0.087, 0.2521, 0.6076], ["O", 0.3918, 0.8334, 0.972], ["O", 0.2318, 0.8599, 0.5088], ["O", 0.2002, 0.3569, 0.8058], ["Sc", 0.7775, 0.7253, 0.9422], ["O", 0.0088, 0.7735, 0.5318], ["O", 0.8686, 0.1643, 0.5129], ["O", 0.4289, 0.283, 0.7479], ["Sc", 0.3448, 0.1974, 0.7054], ["Sc", 0.8635, 0.7699, 0.5646], ["Sc", 0.547, 0.5779, 0.779], ["O", 0.5261, 0.2356, 0.8364], ["O", 0.999, 0.4588, 0.8766], ["O", 0.4257, 0.4644, 0.804], ["O", 0.0065, 0.2929, 0.5563], ["O", 0.7441, 0.0916, 0.6617], ["O", 0.3327, 0.7835, 0.681], ["O", 0.8661, 0.3682, 0.9699], ["O", 0.5214, 0.2452, 0.9484], ["Sc", 0.6783, 0.1564, 0.9348], ["Sc", 0.3762, 0.2908, 0.8084], ["Sc", 0.4297, 0.3209, 0.6224], ["O", 0.9643, 0.509, 0.509], ["O", 0.6813, 0.7073, 0.7713], ["Sc", 0.0922, 0.2966, 0.7589], ["O", 0.2662, 0.2789, 0.5881], ["Sc", 0.0624, 0.1814, 0.5148], ["O", 0.0623, 0.3864, 0.6436], ["Sc", 0.4652, 0.6256, 0.673], ["Sc", 0.7909, 0.0214, 0.5243], ["O", 0.4225, 0.5961, 0.7363], ["Sc", 0.8263, 0.5125, 0.5451], ["O", 0.7718, 0.0061, 0.9329], ["O", 0.8415, 0.9129, 0.4767], ["O", 0.1555, 0.4607, 0.7325], ["Sc", 0.3076, 0.3724, 0.5358], ["O", 0.2785, 0.6197, 0.8224], ["O", 0.0261, 0.1848, 0.9525], ["O", 0.6693, 0.5345, 0.582], ["O", 0.1949, 0.7117, 0.5894], ["O", 0.1344, 0.6224, 0.4786], ["Sc", 0.559, 0.3488, 0.7115], ["O", 0.3978, 0.7007, 0.8971], ["Sc", 0.3766, 0.5454, 0.8675], ["Sc", 0.0833, 0.9236, 0.5346], ["O", 0.6264, 0.6974, 0.6853], ["Sc", 0.1761, 0.7468, 0.8166], ["O", 0.9027, 0.72, 0.727], ["O", 0.7036, 0.0967, 0.5742], ["O", 0.525, 0.4781, 0.8971], ["O", 0.8765, 0.824, 0.98], ["O", 0.9192, 0.1825, 0.619], ["O", 0.451, 0.1361, 0.5966], ["O", 0.486, 0.2759, 0.5253], ["Sc", 0.7361, 0.8563, 0.7906], ["O", 0.0605, 0.9743, 0.8664], ["O", 0.5644, 0.5394, 0.5067], ["O", 0.3157, 0.3349, 0.6696], ["O", 0.2179, 0.5084, 0.9009], ["O", 0.6636, 0.1325, 0.9953], ["O", 0.7761, 0.5034, 0.8536], ["O", 0.9328, 0.2607, 0.7309], ["Sc", 0.8084, 0.3808, 0.7455], ["Sc", 0.173, 0.3577, 0.8685], ["Sc", 0.8589, 0.204, 0.6776], ["O", 0.7689, 0.2609, 0.7867], ["Sc", 0.0357, 0.6097, 0.734], ["O", 0.301, 0.578, 0.6465], ["O", 0.8211, 0.5229, 0.6768], ["O", 0.836, 0.9603, 0.7538], ["Sc", 0.2385, 0.8505, 0.7318], ["O", 0.1567, 0.7594, 0.884], ["O", 0.2101, 0.2528, 0.5032], ["Sc", 0.3895, 0.9253, 0.654], ["O", 0.505, 0.6983, 0.6167], ["O", 0.6408, 0.6829, 0.9803], ["Sc", 0.4958, 0.3171, 0.8942], ["O", 0.7457, 0.3592, 0.5244], ["O", 0.9299, 0.6997, 0.9066], ["O", 0.7922, 0.0784, 0.8336], ["O", 0.178, 0.1943, 0.724], ["O", 0.074, 0.6054, 0.6713], ["Sc", 0.1002, 0.0797, 0.9154], ["O", 0.5965, 0.9183, 0.8261], ["O", 0.5011, 0.2132, 0.6738], ["O", 0.7615, 0.5469, 0.9341], ["O", 0.4284, 0.4496, 0.5782], ["O", 0.3197, 0.935, 0.5974], ["O", 0.5332, 0.4584, 0.6652], ["Sc", 0.8397, 0.2579, 0.5686], ["O", 0.1004, 0.6527, 0.9726], ["Sc", 0.5999, 0.1245, 0.6341], ["O", 0.5414, 0.6411, 0.8375], ["O", 0.6922, 0.8036, 0.5784], ["O", 0.9332, 0.6169, 0.5848], ["O", 0.4278, 0.7126, 0.5406], ["O", 0.3073, 0.0091, 0.7009], ["Sc", 0.3003, 0.8336, 0.9138], ["O", 0.7256, 0.316, 0.6916], ["Sc", 0.5429, 0.1308, 0.5423], ["O", 0.5529, 0.9515, 0.6467], ["Sc", 0.7257, 0.9601, 0.8748], ["Sc", 0.369, 0.8665, 0.5426], ["O", 0.8234, 0.858, 0.6516], ["O", 0.0499, 0.0246, 0.4876], ["O", 0.1795, 0.6906, 0.7531], ["Sc", 0.7496, 0.6362, 0.7194], ["O", 0.333, 0.1161, 0.8165], ["O", 0.4646, 0.9897, 0.5138], ["Sc", 0.29, 0.531, 0.7702], ["Sc", 0.8461, 0.4137, 0.908], ["Sc", 0.09, 0.6158, 0.9099], ["O", 0.1814, 0.124, 0.6391], ["Sc", 0.9229, 0.5493, 0.8293], ["Sc", 0.1978, 0.4539, 0.6718], ["O", 0.7323, 0.2865, 0.8954], ["O", 0.2225, 0.5139, 0.551], ["Sc", 0.1286, 0.0567, 0.6896], ["O", 0.3454, 0.347, 0.8713], ["Sc", 0.9473, 0.5157, 0.6362], ["Sc", 0.855, 0.0115, 0.6242], ["O", 0.8265, 0.8505, 0.8418], ["O", 0.9583, 0.0437, 0.6805], ["Sc", 0.1915, 0.7163, 0.6491]]}, "structure_after_r2scan": {"lattice_angstrom": [[11.782, 0.0, 0.0], [0.0, 11.782, 0.0], [0.0, 0.0, 32.284]], "sites_fractional": [["Ga", 0.9583, 0.9803, 0.4448], ["In", 0.282, 0.2792, 0.4462], ["Ga", 0.0236, 0.5249, 0.4569], ["In", 0.2249, 0.7521, 0.4564], ["Ga", 0.5299, 0.0127, 0.4608], ["In", 0.7445, 0.2477, 0.469], ["Ga", 0.4826, 0.5005, 0.4606], ["In", 0.7762, 0.749, 0.4617], ["As", 0.1103, 0.3764, 0.4101], ["As", 0.4003, 0.1214, 0.4119], ["As", 0.1017, 0.872, 0.406], ["As", 0.3843, 0.6404, 0.4145], ["As", 0.6119, 0.3733, 0.4171], ["As", 0.8716, 0.1415, 0.4095], ["As", 0.6176, 0.8624, 0.4168], ["As", 0.8894, 0.6245, 0.4101], ["Ga", 0.9989, 0.251, 0.3639], ["In", 0.251, 0.0013, 0.3666], ["Ga", 0.9967, 0.7456, 0.3618], ["In", 0.253, 0.5064, 0.3674], ["Ga", 0.507, 0.2528, 0.3657], ["In", 0.7444, 0.9972, 0.3671], ["Ga", 0.4992, 0.7519, 0.366], ["In", 0.7455, 0.4946, 0.3677], ["As", 0.1151, 0.125, 0.3193], ["As", 0.385, 0.375, 0.3193], ["As", 0.1151, 0.625, 0.3193], ["As", 0.385, 0.875, 0.3193], ["As", 0.6151, 0.125, 0.3193], ["As", 0.885, 0.375, 0.3193], ["As", 0.6151, 0.625, 0.3193], ["As", 0.885, 0.875, 0.3193], ["Ga", 0.0, 0.0, 0.2737], ["In", 0.25, 0.25, 0.2737], ["Ga", 0.0, 0.5, 0.2737], ["In", 0.25, 0.75, 0.2737], ["Ga", 0.5, 0.0, 0.2737], ["In", 0.75, 0.25, 0.2737], ["Ga", 0.5, 0.5, 0.2737], ["In", 0.75, 0.75, 0.2737], ["As", 0.1151, 0.375, 0.2281], ["As", 0.385, 0.125, 0.2281], ["As", 0.1151, 0.875, 0.2281], ["As", 0.385, 0.625, 0.2281], ["As", 0.6151, 0.375, 0.2281], ["As", 0.885, 0.125, 0.2281], ["As", 0.6151, 0.875, 0.2281], ["As", 0.885, 0.625, 0.2281], ["Ga", 0.0, 0.25, 0.1825], ["In", 0.25, 0.0, 0.1825], ["Ga", 0.0, 0.75, 0.1825], ["In", 0.25, 0.5, 0.1825], ["Ga", 0.5, 0.25, 0.1825], ["In", 0.75, 0.0, 0.1825], ["Ga", 0.5, 0.75, 0.1825], ["In", 0.75, 0.5, 0.1825], ["As", 0.1151, 0.125, 0.1369], ["As", 0.385, 0.375, 0.1369], ["As", 0.1151, 0.625, 0.1369], ["As", 0.385, 0.875, 0.1369], ["As", 0.6151, 0.125, 0.1369], ["As", 0.885, 0.375, 0.1369], ["As", 0.6151, 0.625, 0.1369], ["As", 0.885, 0.875, 0.1369], ["Ga", 0.0056, 0.0002, 0.0912], ["In", 0.2481, 0.251, 0.0883], ["Ga", 0.0012, 0.4954, 0.0913], ["In", 0.2528, 0.7476, 0.0911], ["Ga", 0.5038, 0.9994, 0.0915], ["In", 0.7526, 0.2459, 0.0889], ["Ga", 0.4983, 0.4986, 0.0907], ["In", 0.7494, 0.7491, 0.0904], ["As", 0.1061, 0.3729, 0.04], ["As", 0.3875, 0.118, 0.044], ["As", 0.1214, 0.8757, 0.0449], ["As", 0.3891, 0.6243, 0.0422], ["As", 0.6139, 0.3778, 0.0444], ["As", 0.8942, 0.1216, 0.0449], ["As", 0.6186, 0.8795, 0.0459], ["As", 0.8831, 0.6151, 0.0471], ["Ga", 0.9646, 0.2661, 0.9937], ["In", 0.2891, 0.9609, 0.9996], ["Ga", 0.9985, 0.746, 0.0055], ["In", 0.2115, 0.5417, 0.0038], ["Ga", 0.5363, 0.2161, 0.005], ["In", 0.7786, 0.9769, 0.9997], ["Ga", 0.5124, 0.7535, 0.9988], ["In", 0.7415, 0.5054, 0.9972], ["O", 0.8424, 0.405, 0.6011], ["Sc", 0.6936, 0.4333, 0.6358], ["Sc", 0.5783, 0.402, 0.5478], ["O", 0.7684, 0.6721, 0.5207], ["Sc", 0.4744, 0.0441, 0.8432], ["O", 0.1254, 0.0785, 0.5603], ["O", 0.648, 0.0964, 0.4876], ["Sc", 0.5161, 0.7877, 0.8651], ["O", 0.9003, 0.9429, 0.5664], ["Sc", 0.6459, 0.8047, 0.6391], ["O", 0.398, 0.9183, 0.8731], ["O", 0.6642, 0.768, 0.8969], ["O", 0.0447, 0.1441, 0.7937], ["Sc", 0.6506, 0.5797, 0.883], ["Sc", 0.9812, 0.8194, 0.8658], ["O", 0.2065, 0.8998, 0.7911], ["Sc", 0.5927, 0.6684, 0.5568], ["O", 0.1617, 0.185, 0.8741], ["O", 0.6613, 0.4733, 0.7471], ["Sc", 0.2773, 0.0996, 0.589], ["O", 0.6136, 0.3027, 0.6046], ["O", 0.9282, 0.4933, 0.7699], ["Sc", 0.8811, 0.1143, 0.782], ["Sc", 0.335, 0.5998, 0.5826], ["O", 0.3569, 0.4182, 0.4753], ["Sc", 0.6991, 0.2133, 0.8409], ["O", 0.0157, 0.6903, 0.8224], ["Sc", 0.9196, 0.8778, 0.7046], ["Sc", 0.084, 0.6153, 0.5413], ["O", 0.6052, 0.0813, 0.8842], ["Sc", 0.1683, 0.0609, 0.8246], ["O", 0.1058, 0.8682, 0.6965], ["O", 0.219, 0.9753, 0.9412], ["Sc", 0.0889, 0.247, 0.6071], ["O", 0.3939, 0.8335, 0.972], ["O", 0.2298, 0.8548, 0.5097], ["O", 0.2034, 0.3535, 0.8067], ["Sc", 0.7803, 0.7283, 0.9422], ["O", 0.0074, 0.769, 0.5318], ["O", 0.8696, 0.1604, 0.5129], ["O", 0.432, 0.2787, 0.7485], ["Sc", 0.3483, 0.1913, 0.7061], ["Sc", 0.8623, 0.7659, 0.5648], ["Sc", 0.55, 0.5732, 0.7797], ["O", 0.5288, 0.2361, 0.8375], ["O", 0.9994, 0.4604, 0.8772], ["O", 0.4285, 0.4613, 0.8044], ["O", 0.0076, 0.2899, 0.556], ["O", 0.7467, 0.0884, 0.6612], ["O", 0.334, 0.7769, 0.6818], ["O", 0.8655, 0.3716, 0.9707], ["O", 0.522, 0.2387, 0.9483], ["Sc", 0.6783, 0.1506, 0.9352], ["Sc", 0.3797, 0.2886, 0.8091], ["Sc", 0.4292, 0.3147, 0.6223], ["O", 0.9618, 0.5057, 0.5088], ["O", 0.6845, 0.7022, 0.7719], ["Sc", 0.0958, 0.2901, 0.7595], ["O", 0.2671, 0.2734, 0.588], ["Sc", 0.0624, 0.1775, 0.5144], ["O", 0.0626, 0.3799, 0.644], ["Sc", 0.4669, 0.6211, 0.6738], ["Sc", 0.7894, 0.019, 0.5242], ["O", 0.4258, 0.5933, 0.7371], ["Sc", 0.8237, 0.51, 0.5451], ["O", 0.7689, 0.9978, 0.9334], ["O", 0.8415, 0.9108, 0.4768], ["O", 0.1572, 0.4556, 0.7335], ["Sc", 0.3075, 0.3677, 0.5359], ["O", 0.2809, 0.6154, 0.823], ["O", 0.0223, 0.1858, 0.9516], ["O", 0.6677, 0.5309, 0.5825], ["O", 0.1901, 0.705, 0.5912], ["O", 0.1335, 0.6185, 0.4787], ["Sc", 0.5614, 0.3446, 0.7119], ["O", 0.3985, 0.6998, 0.8979], ["Sc", 0.3775, 0.5439, 0.8691], ["Sc", 0.0808, 0.9203, 0.5347], ["O", 0.6294, 0.6913, 0.6861], ["Sc", 0.1789, 0.7428, 0.8168], ["O", 0.9048, 0.7159, 0.7267], ["O", 0.702, 0.0926, 0.5739], ["O", 0.5275, 0.4769, 0.8978], ["O", 0.877, 0.823, 0.9815], ["O", 0.9205, 0.1782, 0.6187], ["O", 0.4512, 0.1321, 0.5971], ["O", 0.4826, 0.2729, 0.5264], ["Sc", 0.7373, 0.8528, 0.7902], ["O", 0.0632, 0.9743, 0.8669], ["O", 0.5632, 0.5361, 0.5073], ["O", 0.316, 0.3282, 0.67], ["O", 0.2191, 0.5081, 0.9025], ["O", 0.6647, 0.1294, 0.9959], ["O", 0.7762, 0.499, 0.854], ["O", 0.9359, 0.2559, 0.7316], ["Sc", 0.8107, 0.3753, 0.7458], ["Sc", 0.1764, 0.3556, 0.8692], ["Sc", 0.8623, 0.1992, 0.6776], ["O", 0.7734, 0.2577, 0.788], ["Sc", 0.0371, 0.6051, 0.735], ["O", 0.3012, 0.5722, 0.6474], ["O", 0.8215, 0.5163, 0.6768], ["O", 0.8389, 0.9577, 0.7542], ["Sc", 0.2417, 0.8464, 0.7322], ["O", 0.1579, 0.7582, 0.8834], ["O", 0.2116, 0.2476, 0.5032], ["Sc", 0.3914, 0.9167, 0.6533], ["O", 0.5056, 0.6997, 0.6185], ["O", 0.641, 0.6796, 0.98], ["Sc", 0.498, 0.3154, 0.8949], ["O", 0.7441, 0.3551, 0.5244], ["O", 0.9302, 0.7035, 0.9067], ["O", 0.7953, 0.0755, 0.8347], ["O", 0.1818, 0.1873, 0.7248], ["O", 0.0735, 0.5983, 0.6723], ["Sc", 0.1014, 0.0799, 0.9157], ["O", 0.5973, 0.9151, 0.8257], ["O", 0.503, 0.2092, 0.6743], ["O", 0.7647, 0.549, 0.9336], ["O", 0.4266, 0.4465, 0.5789], ["O", 0.3215, 0.9303, 0.5969], ["O", 0.5342, 0.4545, 0.6657], ["Sc", 0.842, 0.2551, 0.5683], ["O", 0.0997, 0.652, 0.9724], ["Sc", 0.6002, 0.1186, 0.6347], ["O", 0.542, 0.6389, 0.8381], ["O", 0.692, 0.7984, 0.5794], ["O", 0.9313, 0.6123, 0.5848], ["O", 0.4252, 0.7075, 0.5423], ["O", 0.3098, 0.0025, 0.7004], ["Sc", 0.3008, 0.8332, 0.9138], ["O", 0.7279, 0.3101, 0.6923], ["Sc", 0.5428, 0.128, 0.543], ["O", 0.5546, 0.9474, 0.6481], ["Sc", 0.7264, 0.9554, 0.8746], ["Sc", 0.3694, 0.8627, 0.5422], ["O", 0.8254, 0.855, 0.6518], ["O", 0.0513, 0.0211, 0.4873], ["O", 0.1819, 0.6865, 0.7534], ["Sc", 0.7528, 0.6296, 0.7201], ["O", 0.3367, 0.1146, 0.8164], ["O", 0.4651, 0.9866, 0.5137], ["Sc", 0.2931, 0.5271, 0.7708], ["Sc", 0.8472, 0.4122, 0.9086], ["Sc", 0.0892, 0.6153, 0.9096], ["O", 0.182, 0.1189, 0.6392], ["Sc", 0.922, 0.5476, 0.8295], ["Sc", 0.1979, 0.4471, 0.6727], ["O", 0.7342, 0.2823, 0.8967], ["O", 0.2201, 0.5091, 0.5512], ["Sc", 0.1319, 0.0512, 0.6898], ["O", 0.3474, 0.3474, 0.8722], ["Sc", 0.9479, 0.51, 0.6362], ["Sc", 0.8581, 0.0078, 0.6242], ["O", 0.8288, 0.8474, 0.841], ["O", 0.9608, 0.0396, 0.68], ["Sc", 0.191, 0.7092, 0.6509]]}, "definitions": "The barrier for holes is the channel's valence edge less the insulator's, and that for electrons is the insulator's conduction edge less the channel's. By our own rule, the glass's valence edge passes over one filled level for every 20 anions, which in oxides usually puts it 0.2 to 0.7 eV under the highest, and with nitrogen can put it further. Its conduction edge passes over up to as many empty levels that are spread over fewer than ten atoms.", "run_times": ["r²SCAN and HSE06 on the channel's crystal in our DFT code (8 atoms): 279 s on 16 vCPUs (AMD EPYC).", "melt, quench and vibrations of the glass with PET-MAD, 6 runs (105 atoms): 959 to 2,937 s each on 4 vCPUs (AMD EPYC, Intel Xeon).", "r²SCAN relaxation of the glass in our DFT code, 6 runs (105 atoms): 75 to 466 s each on 16 vCPUs (AMD EPYC, Intel Xeon).", "levels of the glass in our DFT code, once with HSE06 and twice with dielectric-dependent PBE0, 6 runs (105 atoms): 253 to 497 s each on 16 vCPUs (AMD EPYC).", "melt and quench of the insulator on the channel with PET-MAD, 10 runs (245 atoms): 587 to 1,402 s each on 16 vCPUs (AMD EPYC, Intel Xeon).", "r²SCAN relaxation of the stack in our DFT code, 10 runs (245 atoms): 255 to 1,276 s each on 16 vCPUs (AMD EPYC, Intel Xeon)."]}